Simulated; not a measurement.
{"formula": "CsAgZnI4", "space_group": "P2_1/m", "property": "orbital make-up of the electronic states", "method": {"name": "r²SCAN+rVV10, with Löwdin's projections of the states", "program": "our DFT code", "known_error": "In our tests on 61 crystals, our DFT code and VASP agreed within 0.05 eV on a centre and 1 point on a share nine times in ten, but another choice of orbitals often changes a share by 10 to 60% of itself, and typically moves a centre by 0.1 eV, or by 0.3 for an early metal's d and 0.7 for a metal's p."}, "notes": ["Our DFT code projects the states on free atoms' orbitals, made orthogonal by Löwdin's method, and our own script averages over energy, so counts and shares are approximate.", "A shell's centre is the mean energy of the middle 80% of its filled states, over all its element's atoms, and its marks are the means around their 10% and 90% points. Its count includes its share of the bonds, so a formally empty shell has one too.", "In our tests against measurement (in arXiv:1505.05245 and arXiv:2007.11150), r²SCAN put the d states of Zn and Cd 1.6 to 3.2 eV too high.", "Energies are from the valence-band top, and states are counted down to −12 eV, or −17 for Cs 5p, Zn 3d and I 5p. A shell may have gaps between its marks, so its centre is a mean and needn't be a level. Weight in a distant band can pull a mark far out, and the centre too.", "The shares of the highest filled and the lowest empty state are means over any states that are degenerate with them. Those within 0.3 eV can differ, since a flatter band nearby can outweigh that state.", "The empty d shell of Cs isn't projected on, so the other atoms' shares take in part of that weight.", "These states are calculated without spin–orbit coupling, which would split Cs 5p and I 5p.", "The remaining notes are on the crystal's structure and ground state.", "r²SCAN+rVV10 puts Cu's and Ag's filled d levels too high, so such a compound's gap is typically 1 to 2 eV too narrow, and can close.", "With spin–orbit coupling a gap in r²SCAN+rVV10 is usually too narrow, so it needn't be nearer the real one than the gap without."], "caution": "Some of these results are doubtful; see the notes after them.", "values": {"filled_shells": {"Cs 5p": {"electrons_per_atom": 6.0, "centre_eV": -7.94, "lower_mark_eV": -8.0, "upper_mark_eV": -7.9}, "Ag 4d": {"electrons_per_atom": 9.9, "centre_eV": -2.63, "lower_mark_eV": -3.4, "upper_mark_eV": -0.9}, "Zn 3d": {"electrons_per_atom": 10.0, "centre_eV": -6.48, "lower_mark_eV": -6.5, "upper_mark_eV": -6.4}, "I 5p": {"electrons_per_atom": 5.6, "centre_eV": -1.78, "lower_mark_eV": -3.7, "upper_mark_eV": -0.5}}, "shares_within_0.3_eV_of_the_valence_band_top_percent": {"I 5p": 81, "Ag 4d": 17, "Zn 3d": 1, "the rest": 2}, "shares_within_0.3_eV_of_the_conduction_band_bottom_percent": {"I 5p": 25, "the rest": 74}, "shares_of_the_highest_filled_state_percent": {"I 5p": 88, "Ag 4d": 10, "Zn 3d": 1, "the rest": 1}, "shares_of_the_lowest_empty_state_percent": {"I 5p": 16, "the rest": 83}}, "structure": {"cell": {"a": 6.908, "b": 8.163, "c": 10.147, "beta": 107.32}, "sites": [["Cs", "2e", 0.2523, 0.25, 0.0714], ["Ag", "2e", 0.2884, 0.25, 0.635], ["Zn", "2e", 0.824, 0.25, 0.68], ["I", "2e", 0.522, 0.25, 0.456], ["I", "2e", 0.666, 0.25, 0.8904], ["I", "4f", 0.0617, -0.0059, 0.7152]], "relaxed_in": "r²SCAN+rVV10", "starting_structure": "a calculated one from the Alexandria database"}, "ground_state": {"method": "r²SCAN+rVV10", "program": "our DFT code", "energy_above_hull_meV_per_atom": 27, "magnetic_order": "none"}, "notes_on_the_results": {"notes": ["The highest energy at which Cs 5p holds most of the states is −7.89 eV, and the next band begins 1.30 eV above that.", "The rest of the states lies in shells that aren't named, such as most elements' outer s, or in no orbital, as between the atoms. At the conduction-band bottom it is so large that the named shells are a poor description. Most metals' empty p shells aren't projected on, so their neighbours' counts and shares take in part of that weight.", "The remaining notes are on the crystal's structure and ground state.", "The crystal's relaxation moved far from the starting structure."]}, "run_times": {"this_property": ["Our DFT code, r²SCAN+rVV10 single point with density of states (14 atoms, 36 k-points, 378-point k-mesh for the density of states): 68 s on 16 vCPUs (Intel Xeon)."]}}